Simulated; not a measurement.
{"material": "amorphous SiO₂/largely crystalline HfO₂ with an oxide layer of P, at 3.6×10¹⁴ cations/cm²", "family": "thinner and thicker dipole layers between amorphous silica and largely crystalline hafnia", "design": {"dopant": "P", "codopant": null, "share": 50, "cations": 4}, "added_cations_1e14_per_cm2": {"P": 3.63}, "method": "Learned potentials made this structure. NEP89 quenched the two films, and PET-MAD relaxed them, and then, with every mass set to 25 u, melted the middle of the stack at 5000 K, held it at 3200 K for 4.5 ps, cooled it to 1400 K in 9 ps and then to 100 K, and relaxed it. r²SCAN at 500 eV (PAW, Γ point, dipole correction) then relaxed it for up to 12 steps, towards 0.12 eV/Å. Atoms tagged 0 stayed where the potentials put them, and those tagged 2 moved as one body. The undoped stacks' and crystalline oxides' values were calculated beforehand in the DFT code, with the same PAW files. A threshold shift is the vacuum step of a blank, which is the same stack with a layer of HfO₂, less this stack's. In trials with P alone, at eight cations a cell, no chain of bonds joined the silica to the hafnia in 3 of 16 cells. The shift of such a cell is that of two separate faces with the oxide between them, and not of a bonded gate stack. The blank's layer has as many cations as this one. What HSE06 adds to the blank is taken from a blank with eight. No cell was tested for whether bonds still join the silica to the hafnia.", "check_against_measurements": "At this dose the method failed its check. With La, Al and Y, mean shifts from the blank were 0.165 V off, where predicting no shift gives 0.166, though the three came out in the measured order. From the stack with no layer, which wasn't the check's zero, they were 0.05 V off. The measured values were interpolated or scaled from other doses, and the other elements and quantities are unchecked at this one. No measured shift was compared for P.", "limits": "There is no silicon channel, gate metal or fixed charge, and the layer was put at the interface by hand. The potentials have no explicit long-range electrostatics. PET-MAD's energies favour large dipoles more than r²SCAN's do, so it probably exaggerates differences between layers. The slab's free faces can set its gap. The melt's height is fixed by an assumed volume for each oxide, which the added thickness mostly repeats.", "note": "This is one small glass. Its step scatters from glass to glass by 0.6 to 1.2 V, depending on the layer, so only the mean of many is a prediction. A state's shares are as the DFT code divides it among the atoms, and another division would give other shares.", "zero_of_the_shifts": "The blank only adds HfO₂ to HfO₂, which should shift nothing, yet its vacuum step lies 0.21 ± 0.05 V from that of the stack with no layer, for an unknown cause. So the zero of these shifts is unsure by about that much, and those from the blank were mostly more negative than the measured ones.", "threshold_shift_of_all_cells_V": {"mean": -0.43, "standard_error": 0.091, "cells": 123, "mean_from_the_stack_with_no_layer": -0.207}, "r2SCAN": {"vacuum_step_hafnia_less_silica_eV": 0.607, "slab_gap_eV": 3.644, "highest_filled_state_shares": {"Si": 0.0, "O": 0.94, "Hf": 0.06, "P": 0.0}, "lowest_empty_state_shares": {"Si": 0.27, "O": 0.7, "Hf": 0.01, "P": 0.02}, "threshold_shift_V": -1.953, "largest_force_left_eV_per_angstrom": 0.049, "dopants": {"P": {"effective_coordination_number": 3.9, "oxygen_bond_angstrom": 1.541, "share_of_its_oxygens_on_Si": 0.27, "share_of_its_oxygens_on_Hf": 0.6}}, "Si_O_Si_bridges": 42, "oxygens_on_one_Si": 12, "O_O_bonds": 0}, "structure_from_the_learned_potentials": {"cell_angstrom": [10.5, 10.5, 29.0], "elements": "Si O Si O O Si Si O Si O O O O Si O Si O O O O Si O Si O O Si Si Si O O O O Si O O Si O O O Si O O O Si O Si O O O O O O O Si Si O O O O O O O Si Si Si O Si O O Si O O Hf Hf Hf Hf Hf O O O Hf Hf O Hf Hf O O O O O O Hf O O O O O O Hf Hf O Hf O O O O O O Hf O O O Hf O Hf O Hf Hf O O O O O Hf O Hf O O O O O Hf Hf O Hf Hf O O O O O O O O P P O O O O O O P O O O O P", "tags": "11110010100100000000010111100001010100101010001010110011000111111111001122212222211122112112121211111212111212122212112122121212122112212111212211111111111111", "positions_angstrom": [[7.906, 5.197, 9.024], [4.314, 5.042, 14.388], [1.088, 1.273, 11.825], [1.479, 10.279, 12.55], [0.617, 8.298, 5.989], [5.634, 7.336, 8.67], [5.101, 4.944, 12.992], [6.863, 6.361, 9.119], [3.423, 6.02, 15.406], [8.092, 10.269, 8.065], [0.619, 5.64, 6.125], [5.05, 7.94, 10.034], [3.835, 1.949, 5.499], [0.667, 4.243, 6.955], [4.625, 6.351, 7.844], [8.202, 0.136, 6.471], [4.425, 3.103, 7.74], [7.179, 9.641, 5.659], [0.771, 4.534, 8.553], [8.822, 2.155, 8.699], [4.677, 1.736, 8.579], [4.355, 3.934, 11.942], [8.435, 2.931, 7.333], [2.221, 9.219, 10.384], [6.672, 4.65, 13.008], [4.372, 7.496, 11.42], [3.932, 2.396, 11.618], [1.352, 7.004, 6.585], [7.817, 1.752, 6.348], [5.42, 7.312, 5.497], [9.778, 3.491, 6.633], [10.465, 9.249, 10.782], [3.579, 0.453, 6.142], [7.875, 2.725, 11.994], [2.006, 3.444, 6.522], [6.017, 1.07, 13.571], [9.753, 10.49, 5.99], [1.272, 7.04, 8.218], [4.295, 8.761, 12.407], [5.799, 8.831, 6.064], [4.968, 1.406, 12.379], [2.869, 7.014, 6.036], [2.354, 2.207, 12.084], [7.788, 0.97, 9.114], [6.238, 1.427, 8.903], [0.658, 9.84, 6.487], [8.056, 4.7, 10.542], [2.009, 0.063, 5.932], [9.248, 6.007, 8.557], [0.725, 9.852, 8.096], [8.206, 0.514, 10.591], [0.867, 9.825, 17.653], [3.978, 0.544, 7.72], [3.627, 3.347, 6.344], [1.646, 6.272, 11.65], [1.02, 1.048, 10.182], [5.976, 8.555, 7.657], [4.214, 4.76, 5.746], [7.401, 4.099, 7.856], [3.088, 6.573, 11.019], [1.362, 7.778, 12.431], [3.982, 1.994, 10.038], [8.008, 4.324, 12.143], [0.292, 6.002, 9.004], [8.464, 1.263, 12.013], [5.224, 6.517, 12.428], [0.94, 10.05, 9.623], [9.241, 4.909, 12.937], [4.566, 9.791, 5.581], [4.319, 6.324, 6.241], [10.069, 1.456, 12.312], [0.478, 6.282, 10.554], [6.884, 4.371, 21.971], [9.472, 2.618, 23.069], [4.221, 9.62, 23.062], [5.38, 8.399, 14.087], [9.474, 9.618, 23.067], [8.325, 0.871, 23.495], [5.475, 6.119, 21.486], [2.753, 6.12, 21.682], [1.638, 4.371, 21.973], [5.768, 6.196, 19.326], [4.226, 7.389, 18.939], [0.827, 2.588, 19.202], [9.471, 6.117, 23.069], [5.515, 4.374, 23.446], [0.803, 6.078, 17.93], [4.199, 4.822, 19.475], [0.265, 7.873, 23.435], [6.041, 9.918, 17.313], [7.478, 0.48, 13.044], [1.638, 7.871, 21.966], [7.32, 7.943, 14.528], [8.323, 4.371, 23.497], [3.442, 5.566, 16.937], [0.264, 4.366, 23.443], [1.892, 6.173, 14.973], [3.867, 10.262, 19.029], [2.7, 6.036, 18.706], [6.109, 1.184, 16.437], [2.861, 2.593, 18.801], [6.887, 7.866, 21.967], [6.348, 6.074, 17.327], [2.751, 2.623, 21.686], [6.677, 0.961, 19.776], [8.536, 6.388, 16.07], [9.805, 7.373, 14.356], [0.226, 2.613, 21.487], [4.623, 2.892, 19.455], [8.005, 6.117, 21.675], [6.725, 4.19, 19.787], [5.472, 2.629, 21.486], [6.888, 0.871, 21.968], [2.75, 9.621, 21.674], [2.035, 9.604, 19.185], [5.514, 0.872, 23.434], [7.921, 2.653, 18.7], [5.716, 9.682, 19.232], [8.325, 7.864, 23.495], [1.475, 4.542, 19.869], [8.0, 2.622, 21.681], [3.074, 7.874, 23.493], [9.526, 1.357, 18.831], [4.221, 2.622, 23.072], [1.656, 7.711, 19.82], [1.635, 0.87, 21.968], [6.674, 7.947, 19.86], [3.074, 0.869, 23.493], [9.559, 3.856, 19.276], [0.223, 9.622, 21.482], [5.515, 7.871, 23.438], [9.845, 0.392, 16.994], [0.213, 5.419, 14.241], [3.074, 4.374, 23.503], [4.223, 6.121, 23.071], [10.218, 5.725, 19.442], [5.474, 9.616, 21.479], [4.185, 7.48, 15.226], [1.434, 0.82, 19.95], [5.736, 2.52, 17.839], [0.23, 6.116, 21.488], [0.631, 2.276, 17.164], [0.265, 0.866, 23.441], [7.997, 9.618, 21.685], [8.672, 7.811, 15.263], [0.954, 2.342, 15.603], [1.44, 5.116, 12.669], [0.236, 3.645, 15.123], [5.468, 10.331, 14.535], [8.031, 4.188, 17.151], [8.955, 9.014, 16.14], [7.978, 1.436, 16.902], [1.278, 9.059, 11.654], [8.445, 6.276, 18.56], [0.035, 1.114, 15.226], [2.368, 2.24, 15.222], [6.164, 2.198, 14.682], [7.814, 5.674, 17.286]]}, "structure_after_r2SCAN": {"cell_angstrom": [10.5, 10.5, 29.0], "elements": "Si O Si O O Si Si O Si O O O O Si O Si O O O O Si O Si O O Si Si Si O O O O Si O O Si O O O Si O O O Si O Si O O O O O O O Si Si O O O O O O O Si Si Si O Si O O Si O O Hf Hf Hf Hf Hf O O O Hf Hf O Hf Hf O O O O O O Hf O O O O O O Hf Hf O Hf O O O O O O Hf O O O Hf O Hf O Hf Hf O O O O O Hf O Hf O O O O O Hf Hf O Hf Hf O O O O O O O O P P O O O O O O P O O O O P", "tags": "11110010100100000000010111100001010100101010001010110011000111111111001122212222211122112112121211111212111212122212112122121212122112212111212211111111111111", "positions_angstrom": [[7.91, 5.2, 9.02], [4.343, 4.802, 14.347], [1.05, 1.176, 11.862], [1.404, 10.164, 12.562], [0.617, 8.298, 5.989], [5.634, 7.336, 8.67], [5.13, 4.748, 12.96], [6.863, 6.361, 9.119], [3.422, 5.704, 15.405], [8.092, 10.269, 8.065], [0.619, 5.64, 6.125], [5.009, 7.858, 10.048], [3.835, 1.949, 5.499], [0.667, 4.243, 6.955], [4.625, 6.351, 7.844], [8.202, 0.136, 6.471], [4.425, 3.103, 7.74], [7.179, 9.641, 5.659], [0.771, 4.534, 8.553], [8.822, 2.155, 8.699], [4.677, 1.736, 8.579], [4.399, 3.746, 11.907], [8.435, 2.931, 7.333], [2.208, 9.144, 10.396], [6.708, 4.506, 12.978], [4.332, 7.335, 11.416], [3.919, 2.224, 11.618], [1.352, 7.004, 6.585], [7.817, 1.752, 6.348], [5.42, 7.312, 5.497], [9.778, 3.491, 6.633], [10.451, 9.118, 10.759], [3.579, 0.453, 6.142], [7.797, 2.596, 11.801], [2.006, 3.444, 6.522], [5.968, 0.826, 13.541], [9.753, 10.49, 5.99], [1.272, 7.04, 8.218], [4.217, 8.539, 12.461], [5.799, 8.831, 6.064], [4.922, 1.177, 12.343], [2.869, 7.014, 6.036], [2.346, 2.077, 12.084], [7.788, 0.97, 9.114], [6.238, 1.427, 8.903], [0.658, 9.84, 6.487], [8.069, 4.684, 10.522], [2.009, 0.063, 5.932], [9.246, 6.009, 8.527], [0.725, 9.852, 8.096], [8.234, 0.41, 10.545], [0.815, 9.347, 17.569], [3.978, 0.544, 7.72], [3.627, 3.347, 6.344], [1.602, 6.16, 11.661], [0.968, 0.961, 10.214], [5.976, 8.555, 7.657], [4.214, 4.76, 5.746], [7.401, 4.099, 7.856], [3.042, 6.437, 10.997], [1.352, 7.671, 12.439], [3.952, 1.904, 10.02], [8.016, 4.168, 12.083], [0.284, 6.0, 9.004], [8.436, 1.16, 11.979], [5.205, 6.329, 12.39], [0.921, 9.972, 9.639], [9.289, 4.596, 12.896], [4.566, 9.791, 5.581], [4.319, 6.324, 6.241], [10.027, 1.394, 12.324], [0.437, 6.244, 10.557], [6.826, 3.842, 21.903], [9.414, 2.088, 23.002], [4.163, 9.091, 22.995], [5.344, 8.07, 14.108], [9.416, 9.088, 22.999], [8.267, 0.342, 23.427], [5.417, 5.589, 21.419], [2.696, 5.591, 21.614], [1.58, 3.842, 21.906], [5.698, 5.68, 19.276], [4.164, 6.871, 18.889], [0.779, 2.076, 19.139], [9.413, 5.587, 23.001], [5.458, 3.844, 23.378], [0.758, 5.516, 17.835], [4.132, 4.297, 19.424], [0.207, 7.344, 23.368], [5.91, 9.458, 17.224], [7.463, 0.361, 12.993], [1.58, 7.342, 21.898], [7.276, 7.538, 14.482], [8.266, 3.842, 23.43], [3.437, 5.127, 16.883], [0.206, 3.837, 23.376], [1.894, 5.847, 14.945], [3.782, 9.721, 18.995], [2.643, 5.517, 18.662], [6.043, 0.744, 16.393], [2.802, 2.073, 18.726], [6.829, 7.336, 21.9], [6.307, 5.588, 17.271], [2.693, 2.094, 21.618], [6.607, 0.432, 19.7], [8.468, 5.901, 15.978], [9.771, 6.99, 14.345], [0.168, 2.084, 21.42], [4.548, 2.368, 19.416], [7.948, 5.587, 21.608], [6.674, 3.681, 19.721], [5.414, 2.1, 21.419], [6.83, 0.341, 21.9], [2.693, 9.092, 21.607], [1.943, 9.087, 19.13], [5.456, 0.343, 23.367], [7.86, 2.164, 18.659], [5.638, 9.158, 19.161], [8.267, 7.334, 23.427], [1.417, 4.026, 19.802], [7.942, 2.093, 21.613], [3.016, 7.345, 23.425], [9.478, 0.853, 18.767], [4.164, 2.093, 23.004], [1.568, 7.164, 19.736], [1.577, 0.341, 21.9], [6.618, 7.424, 19.779], [3.016, 0.34, 23.426], [9.503, 3.351, 19.21], [0.165, 9.092, 21.414], [5.457, 7.342, 23.371], [9.78, -0.08, 16.952], [0.218, 5.065, 14.266], [3.016, 3.845, 23.435], [4.165, 5.592, 23.004], [10.18, 5.22, 19.374], [5.416, 9.087, 21.412], [4.147, 7.191, 15.271], [1.365, 0.302, 19.88], [5.669, 2.05, 17.802], [0.172, 5.587, 21.421], [0.578, 1.805, 17.08], [0.207, 0.336, 23.374], [7.939, 9.089, 21.618], [8.608, 7.356, 15.25], [0.826, 1.887, 15.514], [1.406, 4.954, 12.617], [0.197, 3.252, 15.07], [5.498, 10.016, 14.448], [7.983, 3.694, 17.076], [8.861, 8.524, 16.174], [7.905, 0.939, 16.857], [1.253, 8.948, 11.657], [8.43, 5.784, 18.469], [-0.149, 0.706, 15.148], [2.206, 1.714, 15.035], [6.053, 1.913, 14.689], [7.767, 5.176, 17.222]]}, "run_times": ["melt and quench of 2 cells with the learned potential PET-MAD, 64 runs (158 atoms): 2,179 to 6,415 s each on 4 vCPUs (AMD EPYC, Intel Xeon).", "r²SCAN relaxation, 128 runs (158 atoms): 103 to 735 s each on 16 vCPUs (AMD EPYC, Intel Xeon).", "HSE06 single point, 4 runs (158 atoms): 361 to 470 s each on 16 vCPUs (AMD EPYC)."]}